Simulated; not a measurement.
{"material": "amorphous Sb₂₇Se₃₈Te₃₅", "family": "infrared chalcogenide glasses", "design": {"base": "Sb", "second": "Se", "second_percent": 38, "third": "Te", "third_percent": 35, "fourth": null, "fourth_percent": 0}, "nominal_atomic_percent": {"Sb": 27.0, "Se": 38.0, "Te": 35.0}, "method": "One cell of this glass. A learned potential (a NEP) made a melt of about 100 atoms at 1400 K. The DFT code then cooled it on r²SCAN+rVV10's own forces, from 1200 to 300 K at 14 K/ps under 0.3 GPa, at Γ, with large-core PAW datasets, a cutoff of 300 eV, a smearing of 0.15 eV, steps of 10 fs and a loose convergence of the electrons. It then relaxed the atoms and the volume at 0 K, with its usual datasets. One cell's values scatter about the glass's. The load was chosen to bring six trial glasses near their measured densities when a learned potential cooled them. So fast a quench leaves more disorder than a real glass has, and the composition may really crystallise or unmix. The DFT code calculated the cells in r²SCAN+rVV10 at Γ, without spin. A cell counts as relaxed if no force is over 0.15 eV/Å. A learned potential proposes how the ions follow a strain or a field, and directions in which it slides are pinned. That can leave one cell's modulus a fifth too high. The moduli are Voigt's averages, an upper bound. Neighbours are counted within 0.4 Å of the sum of their covalent radii but not across four-membered rings, and their means are over the atoms. The mean bond length averages each kind of bond's median. The formation energy is from the elements' crystals, in the same build and at the same cutoff but on their own k-meshes, with no correction. The electrons' responses are plain r²SCAN's. ε∞ and the Born charges are by perturbation theory, on a shifted 2×2×2 mesh. The spectrum is the DFT code's, of independent electrons on a 2×2×2 mesh, with the empty bands raised by HSE06's shift. Tauc's line is fitted where α is 100,000 to 400,000 per cm. The index is at 1550 nm, from that spectrum alone. The index leaves out the defects' absorption, below the Tauc gap or under 0.25 eV in r²SCAN. From that cut up to the foot of the range of Tauc's fit, or to 0.2 eV above the cut if that is higher, ε₂ is capped by a curve of Tauc's form, (1 − cut/E)², which is scaled to meet the spectrum there, so that ε₂ falls to zero with no step. That shape is a choice. The cut, and the share of ε₂ that the cap keeps, are the whole glass's. A nearly gapless cell's index can be a fifth from the others'. In plain r²SCAN this cell's gap is 0.89 eV at Γ, but 0.74 eV on the spectrum's mesh, so a gap at Γ overstates its band gap.", "check_against_measurements": "None of these values has been checked against measurements.", "atoms_in_the_cell": {"Sb": 26, "Se": 37, "Te": 34}, "density_g_per_cm3": 5.287, "youngs_modulus_gpa": null, "mean_coordination": 2.371, "mean_bond_length_angstrom": 2.695, "formation_energy_ev_per_atom": -0.054, "static_dielectric_constant": 27.84, "refractive_index": 3.581, "tauc_gap_ev": 1.034, "bulk_modulus_gpa": null, "shear_modulus_gpa": null, "electronic_dielectric_constant": 12.382, "hse06_gap_between_levels_at_gamma_ev": 1.247, "failures": [], "structure_relaxed_by_dft": {"cubic_cell_side_angstrom": 14.85, "positions_angstrom": {"Sb": [[2.896, 8.28, 10.606], [13.88, 10.539, 10.41], [11.004, 13.313, 2.429], [11.256, 12.632, 7.026], [4.997, 10.14, 7.513], [2.177, 9.729, 14.665], [10.759, 7.848, 10.994], [7.794, 14.244, 1.043], [0.126, 11.448, 4.368], [4.066, 5.012, 3.665], [13.637, 4.151, 7.193], [7.712, 5.112, 14.133], [12.425, 8.847, 5.984], [6.257, 10.913, 14.353], [7.457, 3.113, 2.582], [0.432, 3.039, 3.794], [11.302, 3.783, 10.391], [12.231, 14.823, 10.418], [14.574, 14.721, 7.011], [2.172, 0.03, 1.206], [8.805, 9.226, 6.211], [11.088, 1.319, 5.476], [14.669, 6.056, 11.44], [13.174, 14.259, 14.482], [4.345, 11.838, 3.27], [5.236, 1.302, 13.574]], "Se": [[13.102, 7.994, 9.778], [1.906, 7.51, 12.829], [13.088, 6.919, 0.256], [6.513, 14.106, 12.594], [5.463, 1.346, 2.603], [2.163, 11.62, 1.906], [14.313, 7.043, 5.934], [13.93, 3.763, 10.066], [1.449, 6.406, 9.428], [11.18, 5.578, 12.273], [11.689, 1.746, 12.251], [6.783, 10.733, 5.663], [13.875, 10.036, 12.937], [10.189, 10.888, 8.757], [5.247, 6.399, 8.302], [4.034, 10.703, 13.089], [1.607, 10.492, 10.089], [9.054, 11.987, 1.238], [9.488, 6.56, 0.515], [4.722, 7.439, 4.676], [13.898, 10.875, 6.755], [13.044, 14.472, 4.8], [10.303, 11.184, 5.047], [9.394, 14.477, 6.611], [6.002, 5.049, 1.193], [1.863, 9.428, 4.402], [8.622, 2.793, 0.22], [12.896, 3.883, 4.553], [11.101, 0.482, 0.777], [13.022, 12.166, 1.141], [14.608, 1.026, 1.115], [5.338, 13.08, 1.149], [11.575, 12.763, 11.858], [8.779, 7.899, 3.923], [1.573, 5.319, 4.262], [12.292, 1.941, 7.744], [8.543, 0.448, 3.268]], "Te": [[5.025, 3.239, 5.712], [1.514, 8.301, 6.674], [12.601, 9.58, 3.23], [8.778, 0.597, 12.349], [3.4, 2.618, 1.593], [3.894, 7.688, 0.81], [10.825, 6.291, 4.318], [6.511, 9.919, 9.857], [4.118, 13.76, 10.238], [1.316, 4.678, 0.293], [14.56, 8.014, 2.052], [11.328, 9.558, 13.162], [1.918, 12.879, 6.249], [10.309, 4.661, 2.055], [2.717, 0.105, 13.278], [7.872, 3.365, 9.146], [5.045, 2.567, 11.05], [5.584, 12.864, 8.096], [8.774, 0.662, 9.561], [5.88, 9.266, 1.792], [14.823, 13.932, 11.258], [11.233, 5.776, 7.94], [1.55, 3.808, 12.517], [7.977, 8.469, 13.175], [6.851, 7.299, 10.91], [1.769, 0.394, 9.577], [1.308, 2.112, 6.392], [13.431, 4.413, 0.769], [3.537, 14.394, 4.568], [3.641, 4.364, 7.756], [9.355, 12.409, 10.641], [4.094, 4.923, 12.125], [9.187, 4.231, 6.865], [6.624, 6.636, 6.132]]}}, "notes_on_the_results": {"why_null": "Values of youngs_modulus_gpa, bulk_modulus_gpa and shear_modulus_gpa that aren't known to be sound are left out."}, "run_times": ["melt and quench on a learned NEP in LAMMPS, and an anneal on PET-MAD-S 1.6, of which only 4 hot melts are used here, 6 runs (97 to 103 atoms): 1,149 to 1,258 s each on 4 vCPUs (AMD EPYC).", "r²SCAN+rVV10 dynamics in the DFT code, for one of a quench's four stages, 16 runs (97 to 103 atoms): 192 to 333 s each on one H100.", "r²SCAN+rVV10 relaxation, 4 runs (97 to 103 atoms): 354 to 812 s each on 8 vCPUs (Intel Xeon).", "r²SCAN optical spectrum and HSE06 levels in the DFT code, 4 runs (97 to 103 atoms): 133 to 962 s each on 16 vCPUs (AMD EPYC, Intel Xeon).", "r²SCAN+rVV10 elastic constants in the DFT code, with the ions' moves proposed by the learned potential PET-MAD-S 1.6, 4 runs (97 to 103 atoms): 232 to 401 s each on 16 vCPUs (AMD EPYC, Intel Xeon).", "r²SCAN response to a field in the DFT code, 4 runs (97 to 103 atoms): 24 to 29 s each on one H100.", "r²SCAN+rVV10 force constants in the DFT code, along moves proposed by the learned potential PET-MAD-S 1.6, 4 runs (97 to 103 atoms): 155 to 253 s each on 16 vCPUs (AMD EPYC, Intel Xeon)."]}